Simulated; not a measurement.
{"formula": "C18H22N4O4", "space_group": "P-1", "property": "refractive index and optical absorption", "method": {"name": "r²SCAN+rVV10 by independent particles, moved to HSE06's gap, without excitons, local fields, phonons or spin–orbit coupling", "program": "dft", "known_error": "In our tests on three crystals of molecules or rare-gas atoms the refractive index was 6 to 9% too high, partly because their relaxed cells are denser than the measured ones."}, "notes": ["Local fields, which are strong in a molecule or a molecular ion, would lower the index most along its bonds, and can halve the birefringence, though they hardly changed a carbonate's.", "The onsets rest on HSE06's gap, which is too narrow in such crystals, and leave out excitons, which lower a real edge and so take back much of that error, or reverse it. In our two tests, that gap lay 0.3 and 0.4 eV above the measured edge of absorption.", "Coordinates of k are in the reciprocal axes of the conventional cell."], "caution": "Some of these results are doubtful; see the notes after them.", "values": {"refractive_index_at_long_wavelengths": 1.73, "electronic_permittivity": 3.01, "refractive_index_at_589_nm": 1.78, "refractive_index_at_589_nm_by_polarisation": {"at 47° from b": 1.51, "at 36° from a": 1.82, "at 45° from b": 1.99}, "birefringence_at_long_wavelengths": 0.41, "birefringence_at_589_nm": 0.484, "abbe_number": 18, "onset_of_direct_absorption_at_1_per_μm_eV": 3.27, "onset_above_band_gap_eV": 0.07, "onset_of_direct_absorption_at_10_per_μm_eV": 4.06, "direct_absorption_at_589_nm_per_μm": 0, "efficiency_of_an_ideal_solar_cell_0.5_μm_thick_by_direct_absorption_percent": 1.5}, "structure": {"cell": {"a": 5.77, "b": 8.569, "c": 8.839, "alpha": 75.34, "beta": 87.23, "gamma": 78.41}, "sites": [["C", "2i", 0.0157, 0.4474, 0.4412], ["C", "2i", 0.0771, 0.2004, 0.9547], ["C", "2i", 0.1062, 0.6922, -0.0025], ["C", "2i", 0.1484, 0.8272, 0.2425], ["C", "2i", 0.2576, 0.3341, 0.4519], ["C", "2i", 0.2872, 0.2365, 0.329], ["C", "2i", 0.3202, 0.652, 0.0786], ["C", "2i", 0.3435, 0.7226, 0.2011], ["C", "2i", 0.4715, 0.8686, 0.6769], ["H", "2i", 0.0106, 0.4724, 0.6775], ["H", "2i", 0.0885, 0.6426, 0.8987], ["H", "2i", 0.1226, 0.6265, 0.5422], ["H", "2i", 0.1569, 0.882, 0.3397], ["H", "2i", 0.1567, 0.1567, 0.3458], ["H", "2i", 0.2464, 0.1624, 0.015], ["H", "2i", 0.2529, 0.3192, 0.2121], ["H", "2i", 0.2809, 0.2484, 0.5676], ["H", "2i", 0.2905, 1.0149, 0.7968], ["H", "2i", 0.3976, 0.4061, 0.4391], ["H", "2i", 0.5096, 0.6943, 0.2634], ["O", "2i", 0.307, 0.8816, 0.59], ["O", "2i", 0.4569, 0.9446, 0.7914], ["N", "2i", 0.0573, 0.1355, 0.8339], ["N", "2i", 0.4779, 0.4548, 0.959]], "relaxed_in": "r²SCAN+rVV10", "starting_structure": "a measured one from the Crystallography Open Database"}, "ground_state": {"method": "r²SCAN+rVV10", "program": "dft", "energy_above_hull_meV_per_atom": 196, "magnetic_order": "none"}, "notes_on_the_results": {"notes": ["Every transition is moved up by 1.22 eV, which makes the least direct gap 3.21 eV, as in HSE06. That is also its band gap, to within 0.02 eV.", "The transition across r²SCAN+rVV10's least direct gap, at the zone-boundary point k = (0, 0.5, 0), is forbidden or nearly so: its Kane energy 2|p|²/m is under 0.01 eV. The first transition at that point whose mean Kane energy is 1 eV or more lies 1.15 eV higher.", "Some polarisation reaches 1 per μm at 3.24 eV, but from 3.64 to 3.91 eV none does, and only at 4.08 eV do they all. The first polarisation lies at 23° from a and the last at 51° from b, 74° apart. In between, the strongest absorption falls back to 0.00 per μm, at 3.81 eV.", "Up to 10 eV, the mean ε₂, smoothed by 0.1 eV, has 5 peaks, of which the lowest in energy and the most prominent are 0.19 at 3.4 eV, 5.1 at 4.3 eV, 2.6 at 6.4 eV and 2.0 at 8.4 eV.", "A weaker band lies below the main absorption, and the onset at 1 per μm may be either's.", "The remaining notes are on the crystal's structure and ground state.", "In our tests on crystals of molecules, so narrow a gap in r²SCAN+rVV10 was typically 25 to 40% narrower than HSE06's, which may itself be too narrow."]}, "run_times": {"this_property": ["HSE06 single point with band energies (48 atoms, 24 k-points, bands at 5 k-points): 28 s on 16 vCPUs (AMD EPYC).", "r²SCAN+rVV10 single point with independent-particle optics (48 atoms, 45 k-points, 176 bands, k·p interpolation between the k-points): 24 s on 16 vCPUs (AMD EPYC).", "r²SCAN+rVV10 single point with independent-particle optics (48 atoms, 45 k-points, 1 k-point for the optics, 61 empty bands): 30 s on 16 vCPUs (Intel Xeon).", "Together these used 22 vCPU-minutes."]}}